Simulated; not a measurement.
{"formula": "RbYO2", "space_group": "R-3m", "property": "point defect", "of": {"defect": "Cl on O's site"}, "method": {"name": "r²SCAN supercell at one k-point, searched from several starting structures in PBEsol, relaxed in VASP, given its energies by single points in our DFT code, corrected for its size, and set against HSE06's band edges", "program": "VASP 6.6.1 for the supercells' structures, with our DFT code for their energies, our DFT code for the band edges and the permittivity, and pydefect 0.10.1 for the correction", "known_error": "Twenty donors' levels were 0.15 eV from measured ones on average, but the seven deeper than 0.1 eV were 0.4 off and the worst 1.4; formation energies were 0.5 eV off for Schottky and Frenkel pairs, nearly all in halides, and a like calculation of neutral oxygen vacancies was 0.8 eV off. All those tests but the oxygen vacancies' had VASP's energies for the supercells, and not our DFT code's. The cells weren't relaxed again in our DFT code, which would usually change the energies only slightly."}, "notes": ["Charges from +1 to −1 were calculated, in a supercell of 48 atoms whose images lie 9.7 Å apart. There, at one mean-value k-point, away from Γ, VASP relaxed nine defect structures with PBEsol, and then, with r²SCAN, the best at each charge that the defect held. A relaxation stops, often at its first step in the second functional, once it is predicted to gain under 4 meV more in the first or 8 meV in the second, and that gain is counted. One that runs out of steps may have up to 50 meV left. The size correction (after Kumagai and Oba) uses a static permittivity of 9.9 to 16.1 by axis.", "The remaining notes are on the crystal's structure and ground state.", "The gap in r²SCAN is typically 20 to 30% too narrow, by our tests."], "caution": "Some of these results are doubtful; see the notes after them.", "values": {"host_band_gap_eV": 5.16, "stable_charges": [1, 0], "further_charges_may_be_stable": true, "transition_levels": [{"charges": "+1/0", "above_valence_band_eV": 5.12, "below_conduction_band_eV": 0.04, "kind": "shallow donor"}], "formation_energy_with_fermi_level_at_valence_band_top_eV": {"+1": -1.06, "0": 4.06}, "formation_energy_with_fermi_level_in_mid_gap_eV": 1.52, "growth_for_these_energies": {"favours_the_defect": "most", "chemical_potentials_from_elements_at_0_K_eV": {"Cl": -4.45, "O": -4.28}, "in_equilibrium_with": ["elemental Rb", "solid Y₂O₃ from the Materials Project", "solid RbCl from the Materials Project"]}}, "structure": {"cell": {"a": 3.482, "c": 19.517}, "sites": [["Rb", "3a", 0, 0, 0], ["Y", "3b", 0, 0, 0.5], ["O", "6c", 0, 0, 0.2253]], "relaxed_in": "r²SCAN", "starting_structure": "a calculated one from the Materials Project"}, "ground_state": {"method": "r²SCAN", "program": "our DFT code", "energy_above_hull_meV_per_atom": 0, "magnetic_order": "none"}, "notes_on_the_results": {"notes": ["Aligned by the mean electrostatic potential, HSE06's valence-band top lies 0.74 eV below r²SCAN's, and its conduction-band bottom 0.28 eV above r²SCAN's, whose gap is 4.14 eV with the supercell's settings. Unless it is said below, a deep level stays put while those edges move, so its depth changes by that edge's shift.", "The formation energies and levels are from single points in our DFT code with r²SCAN, at the same k-point, on the structures that VASP relaxed: the perfect cell's and the defect's at a charge of +1. The elements' energies are our DFT code's too, as the chemical potentials are. The structures, the spins, the orbitals that decide which states count and the band masses are VASP's. So are r²SCAN's own gap and band edges above.", "The level (+1/0) is shallow: no deeper state of its electron was found by a search that began in PBEsol, and a hydrogen-like model with a calculated band mass of 0.59 free-electron masses binds it by roughly 0.043 eV.", "At a charge of +1, it has 3 Y at 2.72 Å, 3 Rb at 2.92 Å and 3 O at 3.28 Å, where O had 3 Y at 2.31 Å, 3 Rb at 2.91 Å and 3 O at 3.05 Å, and lies 0.4 Å off the site.", "At a charge of −1 the extra electrons spread widely from each of the search's usual starting structures that settled in PBEsol, whose conduction band lies too low. So three distorted starting structures were relaxed again at a k-point where that band lies 0.29 eV higher. None gave a settled structure with those electrons localised in the gap. A DX centre isn't ruled out.", "Cl₂ and O₂ are taken as no richer than at 1000 K and 1 bar, and all else is at 0 K. With the Fermi level less than 1.06 eV above the valence-band top its energy is below zero, so it would form until it had pushed the Fermi level back. The supercell's shape and volume were held, and the strain around this Cl reaches its images, so the formation energies may be too high or too low.", "Only the nearest neighbours are listed, so longer bonds may be left out. HSE06 often makes so wide a gap too narrow, by a few tenths of an eV or, in the widest, by over 2 eV, so levels may lie further from one edge or both than is given, and one just inside the true gap may be missed. The edges' error also passes into the formation energies of charged states, and of those with a shallow or localised carrier.", "Another form of this crystal is 2 meV per atom lower, so this one may be unstable to a distortion that this supercell can't hold."]}, "run_times": {"this_property": ["Our DFT code, r²SCAN single point (4 atoms, 196 k-points): 5 s on 4 vCPUs (AMD EPYC).", "Our DFT code, HSE06 single point with band energies (4 atoms, 81 k-points, bands at 2 k-points): 13 s on 16 vCPUs (AMD EPYC).", "Our DFT code, r²SCAN single point with band energies (4 atoms, 432 k-points, bands at 4 k-points): 6 s on 4 vCPUs (AMD EPYC).", "Our DFT code, r²SCAN DFPT Γ-point phonons, permittivity and Born charges with their ground state (4 atoms, 196 k-points, further k-points of its own for the field's response): 11 s on 4 vCPUs (AMD EPYC 9R45).", "pydefect, finite-size charge corrections, 8 runs: 2 s each on 4 vCPUs (Intel Xeon), summing to 16 s.", "Our DFT code, r²SCAN single point, 2 runs (48 atoms, 1 k-point): 11 s and 32 s (charged cell) on 4 vCPUs (Intel Xeon).", "Its runs, timed or not, include those on the perfect crystal, and any on an element, but not those behind its hull of competing phases."]}}